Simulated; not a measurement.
{"material": "amorphous Ge₃₁Te₅₀S₁₉", "family": "selector and phase-change alloys", "design": {"base": "Te", "second": "Ge", "second_percent": 31, "third": "S", "third_percent": 19, "fourth": null, "fourth_percent": 0}, "nominal_atomic_percent": {"Ge": 31.0, "S": 19.0, "Te": 50.0}, "method": "One cell of this glass, which learned potentials quenched from the melt and DFT then relaxed. One cell's values scatter about the glass's. The melts were cooled under a load, which was chosen to bring six trial glasses near their measured densities. So fast a quench leaves more disorder than a real glass has, and the composition may really crystallise or unmix. VASP then calculated the cells in r²SCAN+rVV10 at one k-point, without spin. A cell counts as relaxed if no force is over 0.15 eV/Å. A learned potential proposes how the ions follow a strain or a field, and directions in which it slides are pinned. That can leave one cell's modulus a fifth too high. The moduli are Voigt's averages, an upper bound. Neighbours are counted within 0.4 Å of the sum of their covalent radii but not across four-membered rings, and their means are over the atoms. The mean bond length averages each kind of bond's median. The formation energy is from the elements' crystals and molecules, whose runs had their own cutoff and k-meshes, with no correction. The electrons' responses are plain r²SCAN's. The spectrum is of independent electrons on a finer mesh, with the empty bands raised by HSE06's shift. Tauc's line is fitted where α is 100,000 to 400,000 per cm. The index is at 1550 nm, from that spectrum alone. The index leaves out the defects' absorption, below the Tauc gap or under 0.25 eV in r²SCAN. A nearly gapless cell's index can be a fifth from the others'.", "check_against_measurements": {"summary": "Against measurements on chalcogenide films and glasses, this method's mean error, and its root-mean-square error in a change, were: density 3% low and 4% (32 cases, and 1 with no value); Young's modulus 14% low and 20% (32 cases); index 7% high and 11% (18 cases); dielectric constant κ 4% high and 24% (8 cases, and 2 with no value); Tauc gap 22% low and 29% (27 cases). Over amorphous materials of all sorts, they were 1% high and 2% for 50 bond lengths, and 1% high and 13% for 53 coordination numbers. Between like materials the Tauc gap did no better than predicting no change. There were too few cases to judge dielectric constant κ. No formation energy or thermal conductivity was compared.", "properties": {"density": {"bar": "met", "least_change_taken_as_resolved": "10%"}, "Young's modulus": {"bar": "missed, with an error in a change of 20%, against a bar of 13% and 44% for predicting no change", "least_change_taken_as_resolved": "22%"}, "refractive index": {"bar": "missed, with an error in a change of 11%, against a bar of 3.5% and 22% for predicting no change", "least_change_taken_as_resolved": "13%"}, "mean bond length": {"bar": "missed, with an error in a change of 2.7% among films, against a bar of 2% and 22% for predicting no change", "least_change_taken_as_resolved": "4%"}, "mean coordination number": {"bar": "missed, with an error in a change of 13% (15% among films), against a bar of 10% and 69% for predicting no change", "least_change_taken_as_resolved": "17%"}}, "failed": {"Tauc gap, between like materials": "an error in a change of 29%, against a bar of 9% and 24% for predicting no change"}}, "atoms_in_the_cell": {"Ge": 31, "S": 19, "Te": 50}, "density_g_per_cm3": 4.845, "youngs_modulus_gpa": 21.214, "mean_coordination": 2.72, "mean_bond_length_angstrom": 2.558, "formation_energy_ev_per_atom": -0.028, "bulk_modulus_gpa": 13.109, "shear_modulus_gpa": 8.622, "failures": [], "structure_from_the_learned_potential": {"cubic_cell_side_angstrom": 14.663, "positions_angstrom": {"Ge": [[1.233, 0.449, 7.143], [13.919, 4.507, 4.832], [0.389, 2.823, 6.973], [5.914, 4.686, 1.495], [1.839, 9.749, 11.796], [7.98, 1.475, 2.563], [9.102, 1.889, 5.915], [1.961, 0.1, 2.178], [5.429, 7.403, 3.808], [13.881, 7.899, 1.606], [12.653, 3.052, 14.186], [13.087, 13.358, 8.21], [14.34, 1.449, 9.904], [10.002, 10.055, 1.777], [14.464, 7.884, 5.048], [6.354, 9.173, 1.097], [6.731, 3.769, 8.32], [4.559, 4.163, 10.421], [9.076, 12.899, 4.088], [8.618, 6.647, 7.896], [10.957, 6.708, 11.071], [12.215, 11.065, 11.149], [11.72, 3.33, 10.917], [2.702, 9.982, 6.173], [3.335, 6.534, 12.738], [12.175, 6.05, 14.158], [7.262, 11.661, 13.713], [7.364, 9.882, 6.435], [13.968, 14.027, 0.408], [12.566, 1.575, 2.971], [13.226, 9.526, 12.855]], "S": [[10.38, 11.118, 3.872], [14.564, 14.039, 2.732], [14.644, 8.587, 11.342], [6.943, 11.334, 1.312], [8.674, 14.01, 2.157], [2.776, 8.568, 13.489], [1.531, 0.249, 9.373], [6.791, 4.649, 10.367], [14.409, 6.623, 14.54], [12.546, 0.824, 8.636], [1.324, 4.447, 5.754], [12.9, 6.376, 5.577], [0.78, 7.294, 3.122], [12.754, 5.302, 11.764], [13.034, 2.825, 6.022], [12.168, 0.989, 0.671], [14.47, 13.506, 6.462], [7.077, 5.349, 6.81], [11.485, 8.189, 13.244]], "Te": [[6.788, 12.0, 5.034], [1.644, 12.247, 12.738], [13.203, 1.13, 12.195], [7.251, 14.194, 7.811], [3.234, 6.368, 10.149], [9.234, 5.636, 12.99], [11.635, 11.723, 0.274], [7.808, 7.852, 2.773], [3.651, 11.603, 0.058], [3.213, 4.605, 1.759], [5.933, 13.666, 10.266], [5.077, 8.496, 6.24], [10.953, 11.865, 7.767], [4.121, 2.719, 12.553], [6.837, 1.098, 11.786], [4.843, 4.891, 4.2], [11.413, 7.721, 2.331], [13.588, 10.294, 4.907], [3.417, 14.617, 5.838], [3.847, 12.966, 2.515], [6.788, 1.453, 4.863], [1.983, 4.409, 13.555], [1.482, 11.112, 4.129], [14.296, 12.36, 10.305], [2.879, 1.903, 3.806], [1.575, 0.868, 14.444], [3.708, 9.752, 9.912], [14.352, 10.253, 0.532], [11.762, 9.541, 9.074], [9.469, 13.253, 13.72], [7.565, 10.527, 8.938], [10.067, 12.639, 11.057], [10.097, 3.131, 2.456], [5.385, 13.584, 13.402], [6.28, 2.062, 0.757], [7.283, 7.898, 9.779], [6.742, 8.8, 13.214], [8.693, 1.916, 8.537], [4.377, 2.763, 8.23], [9.4, 8.28, 6.008], [10.014, 3.007, 13.063], [13.924, 3.856, 2.343], [9.989, 4.166, 4.99], [3.993, 8.658, 2.058], [5.803, 6.081, 13.411], [10.64, 14.475, 5.526], [0.278, 3.863, 9.326], [1.563, 7.78, 6.947], [10.445, 4.958, 8.64], [3.101, 11.731, 8.104]]}}, "structure_relaxed_by_dft": {"cubic_cell_side_angstrom": 14.686, "positions_angstrom": {"Ge": [[1.279, 0.424, 7.13], [13.833, 4.505, 4.833], [0.395, 2.774, 6.914], [5.873, 4.644, 1.458], [1.888, 9.906, 11.826], [7.841, 1.467, 2.642], [9.222, 1.805, 5.933], [1.798, 14.664, 2.214], [5.406, 7.368, 3.716], [13.891, 7.94, 1.621], [12.778, 2.951, 14.172], [13.172, 13.346, 8.222], [14.421, 1.415, 9.909], [9.965, 10.04, 1.709], [14.473, 7.851, 5.118], [6.336, 9.303, 1.081], [6.793, 3.76, 8.395], [4.534, 4.17, 10.425], [9.089, 12.889, 4.071], [8.674, 6.627, 7.876], [11.073, 6.705, 11.046], [12.234, 11.151, 11.27], [11.848, 3.341, 10.913], [2.803, 9.873, 6.223], [3.406, 6.656, 12.675], [12.165, 6.088, 14.176], [7.289, 11.807, 13.858], [7.387, 9.856, 6.364], [13.884, 14.05, 0.368], [12.337, 1.738, 2.909], [13.309, 9.507, 12.831]], "S": [[10.35, 11.094, 3.813], [14.45, 13.854, 2.688], [0.072, 8.671, 11.292], [6.903, 11.45, 1.428], [8.679, 14.078, 2.188], [2.817, 8.663, 13.483], [1.598, 0.234, 9.368], [6.773, 4.637, 10.455], [14.436, 6.726, 14.549], [12.656, 0.821, 8.587], [1.265, 4.421, 5.658], [12.863, 6.385, 5.641], [0.73, 7.286, 3.164], [12.859, 5.298, 11.776], [13.02, 2.771, 6.025], [12.075, 1.016, 0.649], [14.567, 13.471, 6.474], [7.083, 5.337, 6.857], [11.519, 8.208, 13.159]], "Te": [[6.804, 12.066, 5.109], [1.626, 12.408, 12.85], [13.218, 1.032, 12.161], [7.273, 14.26, 7.88], [3.24, 6.397, 10.098], [9.28, 5.654, 12.874], [11.743, 11.733, 0.343], [7.791, 7.848, 2.683], [3.649, 11.583, 0.038], [3.171, 4.688, 1.672], [6.007, 13.506, 10.384], [5.14, 8.381, 6.218], [11.006, 11.896, 7.833], [4.008, 2.763, 12.553], [6.695, 1.078, 11.797], [4.804, 4.856, 4.13], [11.427, 7.786, 2.357], [13.732, 10.302, 5.201], [3.468, 14.585, 5.825], [3.761, 12.933, 2.469], [6.823, 1.371, 5.025], [1.997, 4.607, 13.535], [1.539, 11.013, 4.188], [14.337, 12.409, 10.359], [2.783, 1.754, 3.836], [1.541, 0.878, 14.54], [3.906, 10.003, 10.119], [14.346, 10.321, 0.521], [11.793, 9.596, 9.185], [9.486, 13.373, 13.822], [7.637, 10.502, 8.862], [10.035, 12.651, 11.19], [9.901, 3.203, 2.451], [5.369, 13.687, 13.412], [6.063, 1.94, 0.899], [7.378, 7.902, 9.771], [6.75, 9.053, 13.189], [8.777, 1.906, 8.575], [4.444, 2.709, 8.252], [9.447, 8.254, 5.971], [10.123, 3.05, 13.049], [13.714, 4.038, 2.303], [10.022, 4.145, 5.064], [3.97, 8.718, 2.019], [5.832, 6.293, 13.465], [10.754, 14.42, 5.441], [0.338, 3.836, 9.285], [1.697, 7.604, 6.877], [10.495, 4.906, 8.597], [3.182, 11.684, 8.093]]}}, "run_times": ["melt and quench on a learned NEP in LAMMPS, and an anneal on PET-MAD-S 1.6, 6 runs (100 atoms): 714 to 814 s each on 4 vCPUs (Intel Xeon).", "r²SCAN+rVV10 relaxation in VASP, 6 runs (100 atoms): 909 to 1,408 s each on 16 vCPUs (AMD EPYC, Intel Xeon).", "r²SCAN response to a field in VASP, with no result: 191 s on 16 vCPUs (AMD EPYC).", "r²SCAN+rVV10 elastic constants in VASP, 6 runs (100 atoms): 801 to 1,796 s each on 16 vCPUs (AMD EPYC, Intel Xeon).", "HSE06 levels in VASP, 4 runs (100 atoms): 251 to 307 s each on 16 vCPUs (AMD EPYC).", "r²SCAN optical spectrum in VASP, 4 runs (100 atoms): 714 to 1,005 s each on 16 vCPUs (AMD EPYC, Intel Xeon).", "r²SCAN response to a field in VASP, 3 runs (100 atoms): 1,523 to 4,382 s each on 16 vCPUs (AMD EPYC, Intel Xeon).", "r²SCAN+rVV10 force constants in VASP, 3 runs (100 atoms): 652 to 873 s each on 16 vCPUs (AMD EPYC, Intel Xeon)."]}